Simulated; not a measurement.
{"formula": "K2ScHBr6", "space_group": "P-1", "property": "Bader charges", "method": {"name": "r²SCAN+rVV10, with Bader's analysis of the density", "program": "our DFT code", "known_error": "In our tests on over 100 crystals, our DFT code's and VASP's mean charges of an element differed by 0.01 e in the median, and by about 0.3 e at most, in perchlorates, where our DFT code's match a calculation with all the electrons."}, "notes": ["Sites are numbered by element in the order of the structure's list, and are given only where an element's atoms differ by 0.05 e or more.", "A Bader charge is not an oxidation state: in a salt it's usually smaller, and in an alloy it also counts how the atoms share the space.", "Our own script averages the atoms' charges, and gives any maximum of the density on a bond between two like atoms of a non-metal or metalloid to those atoms.", "The remaining notes are on the crystal's structure and ground state.", "The gap of a halide in r²SCAN+rVV10 is typically 25 to 35% too narrow, by our tests."], "caution": "The crystal's structure or ground state is in some doubt; see the notes after the results.", "structure": {"cell": {"a": 6.491, "b": 7.612, "c": 7.876, "alpha": 126.62, "beta": 90.72, "gamma": 101.41}, "sites": [["K", "2i", 0.2029, 0.3638, 0.7331], ["Sc", "1a", 0, 0, 0], ["H", "1g", 0, 0.5, 0.5], ["Br", "2i", 0.1925, 0.7498, 0.6559], ["Br", "2i", 0.2174, 0.919, 0.2226], ["Br", "2i", 0.303, 0.3533, 0.1292]], "relaxed_in": "r²SCAN+rVV10", "starting_structure": "a calculated one from the Alexandria database"}, "values": {"mean_charges_e": {"K": 0.86, "Sc": 1.92, "H": 0.26, "Br": -0.65}, "charges_of_unlike_sites_e": {"Br1": -0.5, "Br2": -0.74, "Br3": -0.72}, "mean_basin_volumes_Å3": {"K": 22.2, "Sc": 10.3, "H": 3.5, "Br": 39.7}}, "ground_state": {"method": "r²SCAN+rVV10", "program": "our DFT code", "energy_above_hull_meV_per_atom": 42, "magnetic_order": "none"}, "notes_on_the_results": {"notes": ["The remaining notes are on the crystal's structure and ground state.", "The crystal's relaxation moved far from the starting structure."]}, "run_times": {"this_property": ["Our DFT code, r²SCAN+rVV10 single point with Bader charges (10 atoms, 144 k-points): 12 s on 16 vCPUs (AMD EPYC)."]}}